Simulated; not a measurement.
{"material": "amorphous Ga₉Se₈₂S₉", "nominal_atomic_percent": {"Ga": 9.0, "S": 9.0, "Se": 82.0}, "how_its_cells_were_made": "A learned potential (a NEP) cooled 6 melts of about 100 atoms (starting temperature 1200 K) at 0.7 K/ps, under 0.3 GPa, and another, PET-MAD, annealed them. VASP, in r²SCAN+rVV10 without spin, then relaxed each glass's atoms and volume at 0 K. The melts were cooled under a load, which was chosen to bring six trial glasses near their measured densities. So fast a quench leaves more disorder than a real glass has, and the composition may really crystallise or unmix.", "cell": "Number 5 of 6. One cell's values scatter about the glass's.", "atoms_in_the_cell": {"Ga": 8, "S": 9, "Se": 80}, "structure": {"method": "A learned potential's quench, last relaxed in r²SCAN+rVV10 by our DFT code.", "cubic_cell_side_angstrom": 14.218, "positions_angstrom": {"Ga": [[10.95, 0.34, 13.72], [9.83, 1.71, 1.76], [10.31, 12.54, 2.92], [8.61, 2.53, 12.76], [7.19, 13.99, 2.96], [8.33, 12.21, 6.01], [6.3, 1.11, 6.32], [9.76, 1.19, 5.2]], "S": [[8.68, 0.72, 14.19], [8.36, 1.77, 3.45], [4.89, 4.32, 1.47], [3.21, 10.34, 9.34], [4.01, 9.06, 12.3], [10.96, 10.03, 5.17], [8.29, 12.3, 2.03], [10.26, 13.18, 5.17], [4.91, 0.47, 8.02]], "Se": [[5.59, 9.86, 2.91], [1.6, 10.94, 4.06], [3.63, 5.63, 10.76], [3.06, 10.89, 7.13], [4.29, 1.74, 10.81], [5.7, 12.64, 13.05], [5.85, 9.17, 5.17], [7.63, 5.79, 4.53], [11.55, 6.62, 8.8], [13.32, 0.69, 5.63], [1.82, 6.28, 7.66], [6.29, 13.18, 5.05], [11.69, 0.11, 1.84], [0.87, 6.44, 3.3], [1.02, 3.48, 5.56], [9.96, 6.95, 1.36], [8.49, 1.56, 7.19], [12.53, 5.7, 6.86], [3.68, 8.9, 6.07], [10.89, 3.7, 0.99], [0.82, 10.15, 13.63], [0.68, 8.06, 10.18], [9.65, 7.7, 11.88], [11.18, 7.53, 13.63], [10.54, 4.77, 9.8], [0.42, 12.56, 2.8], [8.05, 13.03, 8.33], [8.78, 9.89, 5.57], [14.18, 4.59, 0.11], [1.06, 2.84, 8.81], [13.78, 6.31, 11.23], [8.0, 1.5, 10.71], [8.82, 8.81, 2.14], [0.56, 2.57, 13.24], [4.55, 12.99, 0.85], [5.37, 0.75, 1.78], [6.4, 9.47, 8.64], [0.06, 9.77, 5.33], [6.2, 2.88, 10.08], [1.41, 0.47, 8.28], [8.57, 4.63, 8.49], [2.95, 9.37, 0.02], [0.92, 4.12, 3.27], [11.65, 1.82, 8.82], [10.36, 13.12, 10.57], [13.7, 11.45, 6.96], [1.43, 13.02, 11.09], [3.09, 0.25, 6.75], [7.07, 4.65, 1.25], [0.75, 0.35, 4.01], [7.01, 11.39, 9.75], [3.8, 6.25, 1.08], [3.55, 12.26, 10.34], [6.31, 4.67, 6.09], [13.51, 2.33, 10.21], [13.53, 9.95, 10.4], [9.78, 4.8, 4.34], [12.36, 10.18, 8.37], [9.83, 10.02, 11.38], [12.01, 13.03, 12.29], [1.3, 12.44, 13.38], [4.91, 7.05, 12.09], [11.28, 6.48, 5.05], [11.36, 10.38, 3.02], [11.16, 2.79, 13.03], [2.59, 1.8, 14.13], [2.91, 4.51, 6.41], [7.35, 6.32, 9.54], [7.56, 4.64, 13.16], [3.82, 6.83, 8.67], [9.12, 11.09, 13.34], [6.5, 8.06, 1.75], [8.37, 8.16, 8.4], [6.8, 10.6, 13.3], [11.8, 2.36, 4.9], [5.33, 2.85, 4.96], [4.3, 2.84, 12.95], [11.68, 13.71, 8.72], [3.15, 7.01, 3.21], [0.99, 6.31, 13.18]]}}, "density": {"method": "The volume that VASP's r²SCAN+rVV10 gave after the learned potential's quench.", "known_error": "It was about 4% under the measured density in 32 chalcogenide glasses and films.", "g_per_cm3": 4.14}, "thermal_conductivity": {"method": "Calculated by the harmonic theory of Allen and Feldman, in r²SCAN+rVV10 without spin, by our plane-wave PAW DFT code. That relaxed the cell's atoms again at its volume, to 0.003 eV/Å, and found its force constants by perturbation theory, at 420 eV and Γ. They were interpolated to 4×4×4 wavevectors. The long-ranged forces of the Born charges are left out in this cell, where the filled and empty levels at that k-point, which may be a defect's, lie within 0.5 eV, and the levels there are smeared by 0.05 eV. A mode's diffusivity sums its couplings to the others by the heat flux, and we gave that sum's delta function a Gaussian's standard deviation of 0.37 meV, which is four spacings of the lower half of the modes. The modes have Bose–Einstein statistics, and the structure is frozen at every temperature. Anharmonicity, the long free paths of sound waves, any electrons' heat and a film's interfaces are left out.", "known_error": "It usually reads low, and it failed its check on changes. For about 35 chalcogenide glasses and films at room temperature, it gave a median of about 0.75 of the measured value, and 0.6 to 1.15 for eight in ten. Most bulk selenides read about 0.7, as did Ge₂Sb₂Te₅, the best-measured film, while one laboratory's films and two Te-rich glasses mostly read high. It followed the changes among bulk Ge–Ga–Se glasses, but among like tellurides it did worse than assuming none. Other temperatures are unchecked, and many such glasses soften or crystallise below 600 K.", "at_300_k_w_per_m_k": 0.128, "along_x_y_and_z_at_300_k_w_per_m_k": [0.12, 0.127, 0.137], "by_temperature_w_per_m_k": {"100 K": 0.119, "150 K": 0.124, "200 K": 0.126, "250 K": 0.127, "300 K": 0.128, "400 K": 0.129, "500 K": 0.129, "600 K": 0.129}}, "run_times": ["r²SCAN+rVV10 relaxation, perturbation theory and Allen–Feldman sums in our DFT code (97 atoms): 2,909 s on 16 vCPUs (AMD EPYC)."]}